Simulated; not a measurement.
{"film": "amorphous SnO₂", "defect": "one H in an oxygen vacancy", "series": "Single H atoms in oxygen vacancies in amorphous SnO₂, from site to site", "method": "Plane-wave PAW DFT in our DFT code, at the one k-point (¼, ¼, ¼) and at the film's own fixed lattice. r²SCAN found the structures, with the middle of a smooth cutoff at 330 eV in the searches and then at 540 eV. HSE06, DD-PBE0 and HISS are single points at those structures, at 510 eV. DD-PBE0 has 1/ε∞ = 0.259 of exact exchange, by the film's calculated ε∞, and HISS is a double range-separated hybrid. An even number of electrons was relaxed without spin, and then tested for a lower magnetic state in r²SCAN, but in the hybrids only at saddles with a narrow gap. \"HSE06, relaxed\" is no single point, but has each structure converged again in HSE06. At each charge DFT relaxed starting structures about the site, and for a full shell that stayed there a learned potential proposed more. The lowest form at the site was taken, which needn't be the lowest in the cell. Where hops were searched, it then settled, step by step, into any lower minimum that it reaches with its electrons kept, either over less than 0.2 eV or, if that minimum is no hop away, by a way no higher than its lowest hop. Values are for the settled form unless they say otherwise. Only forms with the H on metal were searched, and a hydroxyl beside trapped electrons may lie lower, as one did by 1.1 eV in r²SCAN in a cell of amorphous SnO₂. Further electrons count as the defect's if a metal within 4.2 Å of the H has a good share of them, so their trap may be a new bond beside it. Some starts at −1 moved metals, an O or the H by 1 to 3 Å to make room for one, and how fast such a form arises is unknown. The learned potential followed up only the first round of those starts, and only where that gave a new or lower form. A formation energy has the Fermi level at the conduction edge, counts O from ½O₂ and H from ½H₂ at rest, and has Kumagai and Oba's correction for a charge's images. A level (q/q′) is the Fermi level at which those charges tie. Levels are counted from the same method's conduction edge in the perfect cell, with its atoms at rest, so a negative one is in the gap and a positive one in the band. That edge is at Γ, from a 2×2×2 mesh. Electrons that spread over more than a quarter of the atoms are the band's, and give no value. Atoms' shares and charges, lengths and harmonic wavenumbers are r²SCAN's. A free energy adds the ideal gas and three modes for each atom that comes or goes, and no other change in the film's vibrations or edges. To see whether the glass itself had relaxed, each full shell's form was undone, with any missing O put back in the best of up to 25 holes. A form one hop away wasn't, and may include such a gain. It's the end of one of the lowest few hops, and others may end lower. A metal counts as bonded to O and to H within 2.6 and 2.35 Å for Sn. A bond to O is broken or made if it passes that by 0.15 Å on both sides. Coordinates are in Å from the O, the vacant site, the H or the middle of two H.", "film's_making": "The film is modelled by 6 cubic and periodic cells of 156 atoms, with no surface and no hydrogen of their own. They're fully oxidised (Sn at +4), so no cation dopes them, and they have no carriers. A learned potential cooled each from a melt, at 30 K/ps from 1,900 to 700 K, at no pressure. r²SCAN relaxed the cells to zero pressure, though a cube keeps a shear stress, mostly of 1 to 2 GPa, and aged them: it put a vacancy (neutral, and +2) or a proton at each O, or a hydride beside each metal atom, relaxed, undid that and relaxed again, and kept forms that were over 0.04 eV lower with no O–O or metal–metal bond. A wider search can still find lower ones. A sputtered or ALD film isn't made so, and its structure may differ.", "known_errors": "A random sample of defects was repeated, across some tens of amorphous oxides of In or Sn with various other cations. At the same structures, 34 r²SCAN levels differed in VASP by 0.03 eV, and 70 formation energies by 0.05 (root mean squares; 2 and 4% of the gap). From each method's conduction edge, 136 levels lay on average 0.53 eV higher in r²SCAN than in the RPA with G₀W₀'s edge, and 0.38 higher in HSE06 (20 and 14% of G₀W₀'s gap). DD-PBE0's and HISS's differed from the RPA's by 2 and 4% of it (root mean squares), though their gaps are 19 and 23% wider. None of those was a one-electron level, or that of a hydroxyl's own search. The following tests are of the same methods in amorphous In–Ga–Zn oxides, and not in this film. At 34 sites r²SCAN's search was repeated with twice the effort and another seed. Of their 60 forms, 49 kept their energy within 0.05 eV. Seven came out lower, by up to 0.4 eV (about 30% of r²SCAN's gap), and four higher, by up to 0.75. Forms in five compositions were relaxed again in cells eight times as large, in r²SCAN at the lower cutoff and with no new search. Some bare vacancies then gave their electrons to the band, and fell by 0.4 to 1.5 eV (30% of r²SCAN's gap or more), so the small cell can hold forms that a film wouldn't. They were all three neutral ones whose filled level lay within 0.3 eV of the conduction edge, three of 13 from there to 0.7, and seven of nine at +1 within 0.6, but none of 13 deeper forms. With electrons kept at the defect, 39 levels moved by 0.05 eV (root mean square; 4% of that gap), and 81 formation energies by 0.06, but 20 others, in which more than five atoms move over 0.5 Å, by 0.18 (15%). Those tests were made before starts that rearrange the film were added at −1. With about twice the starts, that form's energy then stayed within 0.05 eV at 11 of 16 sites, fell at two, by up to 0.7 eV (about half of r²SCAN's gap), and rose at three, by up to 0.5. In cells eight times as large, 20 forms with two electrons trapped beside one H were relaxed again too. Five of the nine whose filled level lay over r²SCAN's conduction edge or within 0.3 eV of it gave them to the band, but none of 11 deeper ones. With their electrons kept, their levels moved by 0.05 eV (root mean square; 3% of r²SCAN's gap).", "lab_check": "Nothing that this method gives for defects in this film has been checked against measurements. Against six measured amorphous oxides with Sn or Mg, HSE06's gaps were on average 31% too narrow, and HISS's and DD-PBE0's 12 and 15% off (root mean squares). What follows is of the same method in oxides of In, Ga and Zn alone. We found no measured thermodynamic level or formation energy of this defect in an amorphous film, so those and their trends with composition are unchecked. In crystalline ZnO, r²SCAN makes H on an O site a shallow donor, as is observed. Five of hydrogen's harmonic wavenumbers in crystalline ZnO and In₂O₃ were 5.3% from measured ones in r²SCAN (root mean square, with the stretches' anharmonicity taken out), which just misses our bar of 5%. This defect's two were 8% low and 5% high. HSE06's gap of amorphous InGaZnO₄ is 21% under measured ones, and DD-PBE0's and HISS's are 8 to 9% over.", "cell": {"atoms": "Sn52 O104", "side_Å": 12.68, "film's_density_g/cm³": 6.41}, "site": "cell 1, site 63 (Sn4), an O that was chosen at random, apart from its cell's others", "that_O_in_the_perfect_film": {"its_metals_(and_how_many_O_each_has)": "Sn at 2.00 Å (6 O), Sn at 2.08 Å (6 O), Sn at 2.10 Å (6 O), Sn at 2.51 Å (7 O)", "Bader_charge_e": -1.28, "electron's_potential_energy_over_the_mean_at_O_eV": -0.29, "atoms_within_3.5_Å_xyz": "O 0.00 0.00 0.00; Sn -1.57 1.24 0.00; Sn -0.06 -1.87 0.90; Sn 1.64 0.94 0.91; O 1.27 -1.87 -0.86; O 1.93 1.07 -1.19; Sn 1.01 -0.43 -2.25; O 0.70 -0.47 2.43; O -1.06 -0.17 -2.35; O 0.11 2.36 1.06; O -1.93 0.15 1.93; O -1.75 -2.27 0.07; O -1.25 2.35 -1.65; O 3.06 -0.35 1.07; O -3.25 0.17 -0.39"}, "cell's_gap_eV": {"r²SCAN": 0.97, "HSE06": 1.98, "DD-PBE0": 2.77, "HISS": 2.97, "HSE06, relaxed": 2.14}, "calculated_static_permittivity_in_the_correction": 13.4, "charges": [{"charge": "+1", "starting_structures": "24", "hydrogen_is": "H on metal", "hydrogen": [{"nearest_O_Å": 2.363, "its_metals": "Sn at 1.73 Å (5 O), Sn at 2.20 Å (5 O)", "Bader_charge_e": -0.43}], "from_the_chosen_site_Å": 0.28, "film's_change": {"furthest_move": "O by 0.28 Å"}, "atoms_within_3.5_Å_xyz": "H 0.00 0.00 0.00; Sn -1.28 1.17 0.00; Sn 0.17 -1.97 0.98; O 1.52 -1.68 -0.67; O -0.72 -0.19 -2.26; Sn 2.01 0.95 0.99; O 0.92 -0.44 2.22; O 2.01 1.05 -1.09; O 0.43 2.27 1.07; O -1.64 0.05 1.98; O -1.49 -2.25 0.09; Sn 1.34 -0.46 -2.31; O -2.99 0.13 -0.35; O -1.01 2.34 -1.63", "H's_wavenumbers_cm⁻¹": [1772, 940, 810], "formation_energy_eV": {"r²SCAN": 2.49, "HSE06": 2.43, "DD-PBE0": 2.79, "HISS": 3.11, "HSE06, relaxed": 2.51}, "of_which_the_images'_correction_in_r²SCAN_eV": 0.1, "a_lower_form_one_hop_away": {"hop": "from H on metal to a hydroxyl", "barrier_in_r²SCAN_eV": 1.18, "formation_energy_eV": {"r²SCAN": 2.01, "HSE06": 2.01, "DD-PBE0": 2.41, "HISS": 3.04, "HSE06, relaxed": 2.02}}, "to_add_for_a_free_energy_eV": {"for its O, against 0.2 bar of O₂": {"100 °C": -0.41}, "for its H, against 0.05 bar of H₂": {"100 °C": 0.34, "250 °C": 0.46}, "note": "Those two gases can't be in equilibrium together. In H₂, water sets a far lower potential for O, which wasn't calculated."}}, {"charge": "0", "starting_structures": "7, of which 6 gave electrons to the conduction band", "hydrogen_is": "H on metal", "hydrogen": [{"nearest_O_Å": 2.378, "its_metals": "Sn at 1.72 Å (5 O), Sn at 2.07 Å (6 O)", "Bader_charge_e": -0.38}], "trapped_electrons": {"of_the_highest_filled_level": "Sn with 5 O has 34% (and gains 0.65 e)"}, "from_the_chosen_site_Å": 0.32, "film's_change": {"furthest_move": "Sn by 3.07 Å", "move_over_0.5_Å": "2 Sn and 1 O", "bonds_broken": "6 Sn–O", "bonds_made": "5 Sn–O"}, "trapped_electrons'_Kohn–Sham_level_eV": {"r²SCAN": -0.13, "HSE06": -0.64, "DD-PBE0": -1.37, "HISS": -1.27, "HSE06, relaxed": -0.8}, "formation_energy_eV": {"r²SCAN": 5.96, "HSE06": 5.88, "DD-PBE0": 5.93, "HISS": 6.52, "HSE06, relaxed": 5.87}}, {"charge": "−1", "starting_structures": "76, of which 50 gave electrons to the conduction band, 5 trapped their charge elsewhere in the film and 2 went to another place or bonding", "hydrogen_is": "H on metal", "hydrogen": [{"nearest_O_Å": 2.393, "its_metals": "Sn at 1.74 Å (5 O), Sn at 2.05 Å (5 O)", "Bader_charge_e": -0.4}], "trapped_electrons": {"of_the_highest_filled_level": "Sn with 4 O has 30% (and gains 0.91 e)"}, "from_the_chosen_site_Å": 0.25, "film's_change": {"furthest_move": "Sn by 1.24 Å", "move_over_0.5_Å": "1 Sn", "bonds_broken": "1 Sn–O", "bonds_made": "1 Sn–O"}, "atoms_within_3.5_Å_xyz": "H 0.00 0.00 0.00; Sn -1.18 1.27 -0.07; Sn 0.18 -1.83 0.90; O 1.48 -1.69 -0.82; O -0.74 -0.14 -2.36; O -1.66 0.12 1.91; O 1.79 1.21 -1.35; O 0.31 2.44 0.97; O 0.87 -0.64 2.42; O -1.49 -2.23 0.03; Sn 1.35 -0.38 -2.39; O -2.96 0.23 -0.43; O -1.07 2.42 -1.74; Sn 2.43 1.21 1.98; O 3.40 -0.09 0.82", "H's_wavenumbers_cm⁻¹": [1765, 930, 735], "trapped_electrons'_Kohn–Sham_level_eV": {"r²SCAN": 0.33, "HSE06": -0.07, "DD-PBE0": -0.75, "HISS": -0.44, "HSE06, relaxed": -0.4}, "formation_energy_eV": {"r²SCAN": 3.99, "HSE06": 3.68, "DD-PBE0": 3.38, "HISS": 3.82, "HSE06, relaxed": 3.57}, "of_which_the_images'_correction_in_r²SCAN_eV": 0.12, "to_add_for_a_free_energy_eV": {"for its O, against 0.2 bar of O₂": {"100 °C": -0.41}, "for its H, against 0.05 bar of H₂": {"100 °C": 0.33}, "note": "Those two gases can't be in equilibrium together. In H₂, water sets a far lower potential for O, which wasn't calculated."}}], "level_(+1/−1)_from_the_conduction_edge_eV": {"r²SCAN": 0.75, "HSE06": 0.62, "DD-PBE0": 0.29, "HISS": 0.35, "HSE06, relaxed": 0.53}, "that_level_with_the_lower_forms_one_hop_away_eV": {"r²SCAN": 0.99, "HSE06": 0.84, "DD-PBE0": 0.49, "HISS": 0.39, "HSE06, relaxed": 0.78}, "stable_charge_at_the_conduction_edge,_before_any_hop": {"r²SCAN": "+1", "HSE06": "+1", "DD-PBE0": "+1", "HISS": "+1", "HSE06, relaxed": "+1"}, "those_methods_agree_on_it": true, "formation_energy_of_this_site's_vacancy_with_no_H,_before_any_settling_elsewhere,_by_charge_eV": {"+2": {"r²SCAN": 1.93, "HSE06": 2.13, "DD-PBE0": 2.85, "HISS": 3.37, "HSE06, relaxed": 2.25}, "0": {"r²SCAN": 3.08, "HSE06": 3.02, "DD-PBE0": 3.1, "HISS": 3.72, "HSE06, relaxed": 2.96}}, "energy_of_filling_it_from_H₂,_for_each_H,_with_electrons_at_the_conduction_edge_eV": {"from charge 0 to +1": {"r²SCAN": -0.59, "HSE06": -0.58, "DD-PBE0": -0.3, "HISS": -0.61, "HSE06, relaxed": -0.45}, "from charge +2 to +1": {"r²SCAN": 0.56, "HSE06": 0.31, "DD-PBE0": -0.05, "HISS": -0.25, "HSE06, relaxed": 0.25}}, "notes": ["At charge 0, in r²SCAN, the highest filled level lies over the conduction edge or within 0.6 eV of it, so in a larger cell the band may take its electrons.", "At charge 0, the form given is a separate and much higher structure, and not the lowest charge's form with one electron fewer, so no level is taken from it.", "At charge −1, in r²SCAN and HSE06, the highest filled level lies over the conduction edge or within 0.3 eV of it, so in a larger cell the band may take its electrons."], "note_on_the_runs": "A run of rough relaxations has up to four, with the time of all and the steps of the longest.", "run_times": ["rough r²SCAN relaxations of a search, in our DFT code, 38 runs (156 atoms): 56 to 1,855 s each on 4 vCPUs (AMD EPYC, Intel Xeon).", "relaxations with a learned potential, and not DFT, 2 runs (156 atoms): 6 to 10 s each on one shared H100.", "r²SCAN relaxation and single point, in our DFT code, 4 runs (156 atoms): 168 to 678 s each on 8 vCPUs (AMD EPYC, Intel Xeon).", "single points in HSE06, DD-PBE0, HISS, with the search for lower states, in our DFT code, 2 runs (156 atoms): 591 to 3,790 s each on 16 vCPUs (AMD EPYC).", "HSE06 relaxation and single point, in our DFT code, 2 runs (156 atoms): 440 to 708 s each on 16 vCPUs (AMD EPYC, Intel Xeon).", "r²SCAN force constants by finite differences, in our DFT code, 3 runs (156 atoms): 225 to 339 s each on 8 vCPUs (AMD EPYC, Intel Xeon).", "HSE06 relaxation and single point, in our DFT code, 2 runs (156 atoms): 20 to 63 s each on one H100.", "single points in HSE06, DD-PBE0, HISS, with the search for lower states, in our DFT code, 2 runs (156 atoms): 46 to 58 s each on one H100.", "the molecule O₂ in each method, in our DFT code (2 atoms): 82 s on one H200.", "the molecule H₂ in each method, in our DFT code (2 atoms): 61 s on one H200.", "single points in r²SCAN, HSE06, DD-PBE0, HISS, with the search for lower states, in our DFT code (156 atoms): 149 s on one H100.", "single points in HSE06, with the search for lower states, in our DFT code (156 atoms): 34 s on one H100."]}